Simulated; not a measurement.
{"formula": "VTe", "space_group": "P4/nmm", "property": "relaxed structure and formation energy", "method": {"name": "r²SCAN+rVV10", "program": "dft", "known_error": "On layered crystals in our tests, it missed measured formation enthalpies by 0.08 eV per atom and volumes by 1.9% on average. Its competing phases and elements may have used any of our builds. Put on one zero, their energies agreed within 0.13 meV per atom in nine of ten, but about one magnetic run in fifty ended in another state."}, "notes": ["The values with spin–orbit coupling rest on a further run, with no atom moved and the spins started along c. All the others leave it out.", "The hull is built from a list of measured and predicted phases of these elements, in the same method. Most of those were relaxed by a learned potential and then loosely by DFT, which in a few left the potential's cell as it was.", "In our tests the cohesive energies of 22 transition metals missed by 0.4 eV per atom on average, and a compound carries its elements' errors in proportion.", "The formation energy is relative to bcc V and trigonal Te.", "Its gap is called direct or indirect in the zone of the magnetic cell, which is twice as large as the crystal's primitive cell and folds its bands.", "r²SCAN+rVV10 can choose the wrong magnetic order, or give one to a crystal that really has none."], "caution": "Some of these results are doubtful; see the notes after them.", "structure": {"origin_choice": 2, "cell": {"a": 3.893, "c": 6.714}, "sites": [["V", "2a", 0.75, 0.25, 0], ["Te", "2c", 0.25, 0.25, 0.2773]], "relaxed_in": "r²SCAN+rVV10", "before_relaxation": {"source": "a calculated one from the Alexandria database", "space_group": "Pmmn", "origin_choice": 2, "cell": {"a": 3.492, "b": 3.913, "c": 7.401}, "sites": [["V", "2a", 0.25, 0.25, 0.0144], ["Te", "2b", 0.25, 0.75, 0.2642]]}}, "values": {"formation_energy_eV_per_atom": -0.327, "energy_above_hull_meV_per_atom": 307, "cohesive_energy_eV_per_atom": 4.05, "band_gap_eV": 0.21, "gap_is_direct": false, "least_direct_gap_eV": 0.23, "density_g_per_cm3": 5.83, "volume_Å3_per_atom": 25.45, "magnetic_order": "antiferromagnetic", "kind_of_order_is_decided_in_this_method": true, "net_moment_μB_per_formula_unit": 0.0, "formation_energy_with_spin_orbit_eV_per_atom": -0.319, "band_gap_with_spin_orbit_eV": 0.22, "dimensions_of_bonding": 2, "is_polar": false, "nearest_neighbours_Å": {"V–Te": 2.69}, "neighbours": {"V": "4 Te at 2.69 Å and 4 V at 2.75 Å [VTe₄ tetrahedron, angles 93 to 119°]", "Te": "4 V at 2.69 Å"}, "lowest_mixture_of_other_formulas": [{"formula": "V5Te4", "space_group": "C2/m", "share_of_atoms": 0.562, "formation_energy_eV_per_atom": -0.554, "structure_is_from": "the Materials Project"}, {"formula": "V3Te4", "space_group": "C2/m", "share_of_atoms": 0.438, "formation_energy_eV_per_atom": -0.595, "structure_is_from": "the Materials Project"}], "energy_above_that_mixture_meV_per_atom": 245}, "measured": ["Measured on VTe (P63/mmc): volume 20.61 Å³/atom (diffraction)."], "notes_on_the_results": {"notes": ["DFT reaches this structure both by itself and after a learned potential has taken the relaxation's first steps. No distortion of lower symmetry was looked for, except any that an order of spins or orbitals brings, so the crystal may be unstable against one.", "The crystal's relaxation began in space group Pmmn with 4 atoms in the primitive cell, and ended within 0.03 Å of the higher symmetry of space group P4/nmm.", "Through its 4 Te, V shares edges with 4 V, and corners with 4 V (V–Te–V 93°).", "The strongest bonds, judged by their lengths, form layers, and the shortest contact between those is Te–Te at 4.07 Å.", "The crystal lies 307 meV per atom above another structure of this formula, in space group P6_3/mmc. That structure has a formation energy of −0.633 eV per atom and 22.6 Å³ per atom, and is listed with 8 atoms in its primitive cell. On its own mesh of k-points, that structure's gap is 0.5 eV in r²SCAN+rVV10 (a full calculation may find another magnetic order, and a gap that differs by about 1 eV).", "In its magnetic order, a distortion strains the crystal by up to 0.7%, which is averaged out in the structure that is given.", "Spin–orbit coupling changes the gap by at most a third, and on average narrows the direct gaps by under a third of the least one, so the bands are taken not to be inverted by it.", "Calculated moments can open a gap as narrow as this crystal's in one that is really a metal, as r²SCAN's do in TaSe₂, though a real gap may also be wider."]}, "run_times": {"relaxation_and_ground_state": ["The learned potential PET-OMat, first guess at the structure, which DFT may not use (4 atoms): 15 s on 4 vCPUs (AMD EPYC).", "r²SCAN+rVV10 single point, 20 runs: from 4 s (4 atoms, 540 k-points, light settings) to 18 s (4 atoms, 486 k-points, spin-polarised, light settings) on 4 vCPUs (AMD EPYC), summing to 3.7 min.", "r²SCAN+rVV10 single point, 17 runs (8 atoms, light settings): from 6 s to 12 s (both of those: 256 k-points, spin-polarised) on 16 vCPUs, summing to 2.3 min.", "r²SCAN+rVV10 relaxation, 4 runs (4 atoms): from 9 s (150 k-points, spin-polarised, 2 steps) to 28 s (144 k-points, spin-polarised, 11 steps) on 4 vCPUs (AMD EPYC), summing to 87 s.", "r²SCAN+rVV10 relaxation, 13 runs: from 8 s (8 atoms, 196 k-points, spin-polarised, 3 steps) to 34 s (8 atoms, 196 k-points, spin-polarised, 16 steps) on 16 vCPUs (AMD EPYC), summing to 3.3 min.", "r²SCAN+rVV10 single point with band energies, 2 runs (8 atoms, 180 k-points, spin-polarised): 9 s (bands at 15 k-points) and 15 s (bands at 181 k-points) on 16 vCPUs (AMD EPYC).", "r²SCAN+rVV10 single point with band energies (8 atoms, 60 k-points, bands at 12 k-points, spin-polarised): 12 s on 4 vCPUs (Intel Xeon).", "r²SCAN+rVV10+SOC single point with band energies, 2 runs (8 atoms, 60 k-points): 49 s (bands at 12 k-points) and 2.6 min (with a search for the band edges over many further k-points) on 16 vCPUs (AMD EPYC).", "Together these used 2.9 vCPU-hours."]}}